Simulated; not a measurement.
{"formula": "Ca2PdGe", "space_group": "P2_1/m", "property": "electric field gradients and quadrupole couplings", "method": {"name": "r²SCAN", "program": "our DFT code", "known_error": "In our tests on 74 crystals, 83 quadrupole couplings of various elements lay typically 10% from the measured ones, and within 25% four times in five, though small ones can be far off."}, "notes": ["The gradients are for atoms at rest. Vzz is the tensor's principal value of largest size. A coupling is the size of eQVzz/h, for the isotope's tabulated quadrupole moment Q (Stone, IAEA, INDC(NDS)-0833, 2021). A site's number counts its element's sites in the structure's order.", "The gradient at Pd is what is left of large parts that cancel. In our repeats of gradients over 0.3 × 10²¹ V/m² that passed our other checks, our DFT code's and VASP's sizes differed by over a quarter at 3 of 36 sites of Pd and 12 of 55 of Pt."], "caution": "Some of these results are doubtful; see the notes after them.", "values": {"sites": {"Ca1": {"Vzz_1e21_V_per_m2": 1.26, "asymmetry": 0.66, "Vzz_axis": "along b", "isotope": "43Ca", "quadrupole_coupling_size_MHz": 1.24, "highest_NQR_line_MHz": 0.253}, "Ca2": {"Vzz_1e21_V_per_m2": -0.98, "asymmetry": 0.58, "Vzz_axis": "at 59° to its shortest bond (to Pd)", "isotope": "43Ca", "quadrupole_coupling_size_MHz": 0.962, "highest_NQR_line_MHz": 0.199}, "Pd": {"Vzz_1e21_V_per_m2": -19.4, "asymmetry": 0.14, "isotope": "105Pd", "quadrupole_coupling_size_MHz": 310, "highest_NQR_line_MHz": 92.5}, "Ge": {"Vzz_1e21_V_per_m2": 3.68, "asymmetry": 0.39, "isotope": "73Ge", "quadrupole_coupling_size_MHz": 17.4, "highest_NQR_line_MHz": 2.87}}}, "structure": {"cell": {"a": 5.44, "b": 4.56, "c": 8.237, "beta": 102.69}, "sites": [["Ca", "2e", 0.2136, 0.25, 0.4348], ["Ca", "2e", 0.716, 0.25, 0.9213], ["Pd", "2e", 0.1731, 0.25, 0.7779], ["Ge", "2e", 0.6681, 0.25, 0.2745]], "relaxed_in": "r²SCAN", "starting_structure": "a calculated one from the Alexandria database"}, "ground_state": {"method": "r²SCAN", "program": "our DFT code", "energy_above_hull_meV_per_atom": 54, "magnetic_order": "none"}, "notes_on_the_results": {"notes": ["At Pd and Ge, a coarser mesh of k-points may change the gradient by up to a quarter, or by 0.04 × 10²¹ V/m² where it is small."]}, "run_times": {"this_property": ["Our DFT code, r²SCAN single point with electric field gradients, 2 runs (8 atoms): 17 s (960 k-points) and 20 s (1,950 k-points) on 16 vCPUs (AMD EPYC)."]}}